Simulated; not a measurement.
{"formula": "Ag5In2F12", "space_group": "C2/m", "property": "refractive index and optical absorption", "method": {"name": "r²SCAN by independent particles, moved to HSE06's gap, without excitons, local fields, phonons or spin–orbit coupling", "program": "dft", "known_error": "We have no test on magnets, and in our tests on 54 other crystals with direct gaps over 1.2 eV, it missed the refractive index measured below the gap by 3% on average."}, "notes": ["Spin–orbit coupling, which is left out, may change the gap and this spectrum.", "The onsets share the error of HSE06's gap. We have no test on such magnets, and in our tests on 44 magnetic insulators of 3d metals HSE06 missed the measured gap by 0.7 eV on average.", "Coordinates of k are in the reciprocal axes of the conventional cell.", "The remaining notes are on the crystal's structure and ground state.", "r²SCAN can choose the wrong magnetic order, or give one to a crystal that really has none."], "caution": "Some of these results are doubtful; see the notes after them.", "structure": {"cell": {"a": 12.411, "b": 7.518, "c": 6.513, "beta": 119.65}, "sites": [["Ag", "2a", 0, 0, 0], ["Ag", "4i", 0.2681, 0, 0.5256], ["Ag", "4i", 0.3004, 0, 0.973], ["In", "4h", 0, 0.25, 0.5], ["F", "4i", 0.0927, 0, 0.6935], ["F", "4i", 0.494, 0, 0.6878], ["F", "8j", 0.0798, 0.1879, 0.2745], ["F", "8j", 0.1885, 0.3039, 0.726]], "relaxed_in": "r²SCAN", "starting_structure": "a calculated one from the Alexandria database"}, "values": {"refractive_index_at_long_wavelengths": 1.81, "electronic_permittivity": 3.28, "refractive_index_at_589_nm": 2.01, "refractive_index_at_589_nm_by_polarisation": {"at 10° from a": 1.68, "along b": 2.07, "at 40° from c": 2.31}, "birefringence_at_long_wavelengths": 0.182, "birefringence_at_589_nm": 0.632, "abbe_number": null, "onset_of_direct_absorption_at_1_per_μm_eV": 1.73, "onset_above_band_gap_eV": 0.01, "onset_of_direct_absorption_at_10_per_μm_eV": 2.08, "direct_absorption_at_589_nm_per_μm": 13, "efficiency_of_an_ideal_solar_cell_0.5_μm_thick_by_direct_absorption_percent": 26.4}, "ground_state": {"method": "r²SCAN", "program": "dft", "energy_above_hull_meV_per_atom": 57, "magnetic_order": "ferromagnetic", "kind_of_order_is_decided_in_this_method": false}, "notes_on_the_results": {"notes": ["Every transition is moved up by 1.40 eV, which makes the least direct gap 1.73 eV, as in HSE06. That is also its band gap, to within 0.02 eV.", "The transition across r²SCAN's least direct gap, at a point near k = (1, 0.36, −0.5), is forbidden or nearly so: its Kane energy 2|p|²/m is under 0.01 eV. No transition at that point up to 3.0 eV higher has a mean Kane energy of 1 eV.", "Up to 9 eV, the mean ε₂, smoothed by 0.1 eV, has peaks of 1.6 at 2.1 eV, 1.7 at 2.6 eV, 1.5 at 5.2 eV and 1.3 at 6.5 eV.", "Light of 589 nm lies above the direct gap, so the index there is the real part of a complex one, which we haven't tested and which can change fast with the wavelength. The mean index doesn't rise from 656 nm to 486, where it is 2.01 and 1.77, so it has no Abbe number.", "Sunlight (AM1.5G) offers 21.9 mA/cm² above the band gap of 1.72 eV, of which a film 500 nm thick on a mirror, with no reflection at its front, absorbs 20.2. With only the radiative loss of a perfect absorber with that gap, a film's efficiency would be 26.4%. That is as uncertain as the absorption near the edge.", "The shift exceeds the gap that it corrects, so the strength of the absorption near the edge is uncertain. Where that absorption is strong, the index is uncertain too, even at long wavelengths. In a magnet one shift for all transitions is crude, and those within an ion's own shell, which colour many such crystals, are missing.", "The remaining notes are on the crystal's structure and ground state.", "The magnetic order is undecided, since the lowest states are too close to rank with confidence.", "Without a U, the gap in r²SCAN of a compound with moments on an open d shell can be several times too narrow."]}, "run_times": {"this_property": ["HSE06 single point with band energies (19 atoms, 30 k-points, bands at 5 k-points, spin-polarised): 53 s on 16 vCPUs (AMD EPYC).", "r²SCAN single point with independent-particle optics (19 atoms, 144 k-points, 72-point k-mesh for the optics, 160 bands, k·p interpolation between the k-points, spin-polarised): 47 s on 16 vCPUs (AMD EPYC).", "r²SCAN single point with independent-particle optics (19 atoms, 144 k-points, 1 k-point for the optics, 23 empty bands, spin-polarised): 43 s on 16 vCPUs (AMD EPYC).", "Together these used 38 vCPU-minutes."]}}